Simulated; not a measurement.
{"material": "P2₁/m Ir₄Si₅(001) on P6₃/m Nb₃Se₄(11-20)", "family": "joints between two conductors", "design": {"substrate": "Nb3Se4", "film": "Ir4Si5", "fit": 1}, "method": "One abrupt interface between two stoichiometric slabs in vacuum, at 0 K, with the film strained to the substrate. Indices are on the axes of each space group's standard setting. Each crystal was relaxed beforehand in r²SCAN+rVV10 in VASP. The learned potential PET-MAD ranked its faces and endings, and with D3 chose the arrangement, and but for magnetic metals and some other magnets set the film's thinning and inner displacements and each slab's far face, which DFT holds as they are. r²SCAN+rVV10 in our DFT code (PAW, 480 eV, dipole correction) relaxed up to 6 Å on each side of the interface, and the same atoms of each slab alone, for up to three pairs of endings. The values are those of the pair with the highest work of separation less the cost of its two cuts, which is the potential's less what the bare slabs gain in DFT.", "check_against_measurements": {"summary": "The works were compared with published values for 30 pairs. The 6 pairs of solid elements, whose values rest on estimated surface energies, were 0.27 J/m² off (root mean square), but the 24 of a metal on a carbide, nitride or boride, mostly measured as liquid drops and then raised by 28% (the median by which the solid metals' calculated surface energies exceed their liquids' measured surface tensions), were 1.3 J/m² too high on average, and their differences hardly beat predicting none (1.15 against 1.26 J/m²). The work functions of 41 faces, nearly all of elements, were 0.31 eV off, and 0.11 eV too low on average. Works between other compounds, and the distance, are unchecked. About a fifth of the library was added after this comparison: most of its magnets, ordered alloys and semimetals, every crystal of over 24 atoms, and those with Pr, Nd or a noble gas.", "properties": {"work of separation": {"bar": "missed, with an error in a change of 1.18 J/m², against a bar of 0.45 and 1.44 for predicting no change", "least_change_taken_as_resolved": "1.45 J/m²"}, "contact potential": {"bar": "missed, with an error in a change of 0.41 eV, against a bar of 0.30 and 0.82 for predicting no change", "least_change_taken_as_resolved": "0.45 eV"}}}, "warnings": ["Nothing tests how far the two crystals would react in time, or whether this interface could be grown. Other faces, endings or oxygen contents can give very different values."], "caution": "Some of these results are doubtful; see the notes after them.", "substrate": {"formula": "Nb3Se4", "space_group": "P6_3/m", "lattice_lengths_A": [10.063, 10.063, 3.47], "face": "(11-20)", "cells_in_the_ending": 1, "outer_planes_before_relaxing": "Se, Nb at 0.7 Å, NbSe at 1.2 Å, NbSe₂ at 2.0 Å (the cut goes through a plane of Se₂, and leaves it partly filled, with Se)", "on_the_relaxed_bare_face": "each element's outermost atom lies at a depth of 0.0 Å for Se and 1.1 Å for Nb", "bare_work_function_eV": 4.75}, "film": {"formula": "Ir4Si5", "space_group": "P2_1/m", "lattice_lengths_A": [5.893, 3.611, 12.346], "face": "(001)", "cells_in_the_ending": 1, "outer_planes_before_relaxing": "Si, Ir at 0.3 Å, Ir at 1.5 Å, Si at 1.9 Å", "on_the_relaxed_bare_face": "each element's outermost atom lies at a depth of 0.0 Å for Si and 0.4 Å for Ir", "note": "The lattice lengths are the unstrained crystal's, and the bare levels the strained film's.", "bare_work_function_eV": 4.71}, "fit": "3 cells of Ir₄Si₅(001) on 1 of Nb₃Se₄(11-20), with [010] along [0001], in 60.5 Å² and 96 atoms; the film is strained by −1.4% and −3.9% in the plane and +1.7% along its normal", "values": {"work_of_separation_J_per_m2": 1.46, "shortest_distance_across_A": 2.47, "contact_potential_eV": -0.05}, "standard_errors": {}, "definitions": {"work_of_separation_J_per_m2": "The energy to part the interface into two relaxed slabs, with the film still strained.", "shortest_distance_across_A": "The shortest distance between an atom of the substrate and one of the film.", "contact_potential_eV": "The film's work function less the substrate's, on the bare faces that join."}, "search": ["the learned potential PET-MAD, with D3's dispersion, relaxed 48 placings of 3 pairs of endings, and has a work of separation of 1.66 J/m² for this one", "Nb₃Se₄ ends, before relaxing and in one cell of its face, in Se, Nb at 0.7 Å, NbSe at 1.2 Å, NbSe₂ at 2.0 Å (the cut goes through a plane of Se₂, and leaves it partly filled, with Se)", "Ir₄Si₅ ends, before relaxing and in one cell of its face, in Si, Ir at 0.3 Å, Ir at 1.5 Å, Si at 1.9 Å"], "other_endings": ["in the same DFT with Ir₄Si₅ ending in Ir, Si at 0.3 Å, Si at 1.1 Å, Si at 2.1 Å, which ranks 0.11 J/m² behind: contact potential +0.28 eV and work of separation 1.40 J/m², with a bare work function of 5.03 eV for Ir₄Si₅ and Ir–Se nearest across (its joined cell's furthest atom, of Se, moved 1.58 Å; less sure, for a rearranged joined cell)", "in the same DFT with Ir₄Si₅ ending in Si, Si at 1.0 Å, Ir₂ at 1.6 Å, Si at 2.7 Å, which ranks 0.15 J/m² behind: contact potential −0.19 eV and work of separation 1.30 J/m², with a bare work function of 4.56 eV for Ir₄Si₅ and Si–Se nearest across (its joined cell's furthest atom, of Se, moved 0.74 Å)"], "bonding": "shortest distance across 2.47 Å (Ir–Se, the film's atom first); contacts within 1.17 times their covalent radii and 0.7 Å of both atoms' shortest: Ir–Se 5.0 per nm² at 2.47–2.71 Å, Si–Se 3.3 per nm² at 2.52 Å, Si–Nb 6.6 per nm² at 2.57–2.86 Å, Ir–Nb 6.6 per nm² at 2.76–3.12 Å", "structure": {"cell_A": [[3.47, 0.0, 0.0], [0.0, 17.43, 0.0], [0.0, 0.0, 40.96]], "symbols": "Se Nb Se Nb Se Se Nb Nb Se Se Nb Se Nb Se Se Nb Se Nb Se Se Nb Nb Se Se Nb Se Nb Se Se Nb Se Nb Se Se Nb Nb Se Se Nb Se Nb Se Si Si Ir Ir Si Si Ir Ir Si Si Ir Ir Si Si Si Ir Ir Si Si Si Ir Ir Si Si Ir Ir Si Si Ir Ir Si Si Si Ir Ir Si Si Si Ir Ir Si Si Ir Ir Si Si Ir Ir Si Si Si Ir Ir Si", "substrate_atoms": 42, "positions_from_the_learned_potential_A": [[2.61, 2.78, 6.78], [0.87, 1.19, 7.94], [2.6, 12.0, 8.04], [0.87, 4.18, 8.48], [2.61, 16.7, 7.97], [2.6, 6.06, 8.88], [2.6, 14.28, 9.14], [0.87, 12.19, 9.95], [0.87, 2.23, 10.22], [0.87, 9.28, 10.08], [2.6, 4.15, 10.7], [0.87, 14.61, 10.97], [2.6, 7.81, 11.32], [2.6, 11.64, 11.98], [0.87, 5.81, 11.98], [0.87, 9.64, 12.67], [2.6, 2.96, 13.11], [0.87, 13.19, 13.38], [2.6, 8.19, 13.92], [2.6, 14.99, 14.01], [2.6, 5.4, 14.05], [0.87, 3.32, 14.99], [0.87, 11.15, 15.02], [0.87, 0.52, 15.12], [2.6, 12.96, 15.65], [0.87, 5.76, 15.93], [2.6, 16.53, 16.4], [2.6, 2.87, 17.01], [0.87, 14.57, 17.04], [0.87, 0.96, 17.71], [2.6, 11.86, 18.25], [0.87, 4.37, 18.35], [2.6, 17.0, 18.99], [2.6, 6.19, 18.62], [2.6, 14.25, 19.08], [0.86, 12.08, 20.23], [0.86, 2.57, 20.28], [0.86, 9.49, 19.66], [2.6, 4.52, 20.68], [0.87, 14.71, 20.89], [2.6, 9.66, 21.49], [0.87, 6.58, 21.0], [2.59, 1.55, 34.18], [0.86, 16.16, 33.24], [2.6, 14.85, 32.51], [0.86, 0.96, 32.57], [2.6, 17.09, 31.49], [0.86, 2.54, 30.7], [2.6, 15.46, 29.72], [0.86, 0.33, 29.74], [2.6, 1.62, 28.81], [0.86, 16.06, 28.04], [2.6, 14.75, 26.94], [0.86, 0.87, 26.89], [2.6, 16.96, 26.28], [0.86, 2.66, 25.18], [0.86, 0.14, 24.51], [2.6, 15.98, 24.15], [0.86, 1.92, 22.93], [2.6, 0.39, 22.65], [2.59, 7.36, 34.18], [0.86, 4.54, 33.24], [2.6, 3.23, 32.51], [0.86, 6.77, 32.57], [2.6, 5.47, 31.49], [0.86, 8.35, 30.7], [2.6, 3.84, 29.72], [0.86, 6.14, 29.74], [2.6, 7.43, 28.81], [0.86, 4.44, 28.04], [2.6, 3.13, 26.91], [0.86, 6.67, 26.94], [2.6, 5.33, 26.31], [0.86, 8.52, 25.36], [0.86, 5.97, 24.6], [2.6, 4.35, 24.14], [0.86, 7.91, 23.11], [2.6, 6.29, 22.79], [2.59, 13.17, 34.18], [0.86, 10.35, 33.24], [2.6, 9.04, 32.51], [0.86, 12.58, 32.57], [2.6, 11.28, 31.49], [0.86, 14.16, 30.7], [2.6, 9.65, 29.72], [0.86, 11.95, 29.74], [2.6, 13.24, 28.81], [0.86, 10.25, 28.04], [2.6, 8.95, 26.97], [0.86, 12.49, 26.95], [2.6, 11.18, 26.31], [0.86, 14.26, 25.27], [0.86, 11.71, 24.54], [2.59, 10.08, 24.2], [0.86, 13.51, 23.04], [2.6, 12.01, 22.53]], "relaxed_positions_A": [[2.61, 2.78, 6.78], [0.87, 1.19, 7.94], [2.6, 12.0, 8.04], [0.87, 4.18, 8.48], [2.61, 16.7, 7.97], [2.6, 6.06, 8.88], [2.6, 14.28, 9.14], [0.87, 12.19, 9.95], [0.87, 2.23, 10.22], [0.87, 9.28, 10.08], [2.6, 4.15, 10.7], [0.87, 14.61, 10.97], [2.6, 7.81, 11.32], [2.6, 11.64, 11.98], [0.87, 5.81, 11.98], [0.87, 9.64, 12.67], [2.6, 2.96, 13.11], [0.87, 13.19, 13.38], [2.6, 8.19, 13.92], [2.6, 14.99, 14.01], [2.6, 5.4, 14.05], [0.87, 3.32, 14.99], [0.87, 11.15, 15.02], [0.87, 0.52, 15.12], [2.6, 12.96, 15.65], [0.87, 5.76, 15.93], [2.6, 16.54, 16.4], [2.6, 2.87, 17.03], [0.87, 14.57, 17.03], [0.87, 0.96, 17.7], [2.6, 11.89, 18.32], [0.87, 4.4, 18.32], [2.6, 17.04, 19.01], [2.6, 6.23, 18.6], [2.6, 14.3, 19.08], [0.87, 12.1, 20.27], [0.87, 2.62, 20.34], [0.86, 9.47, 19.65], [2.6, 4.55, 20.62], [0.87, 14.7, 20.89], [2.6, 9.64, 21.48], [0.87, 6.58, 21.0], [2.59, 1.54, 34.22], [0.86, 16.16, 33.27], [2.6, 14.84, 32.54], [0.86, 0.96, 32.61], [2.6, 17.09, 31.53], [0.86, 2.53, 30.73], [2.6, 15.46, 29.75], [0.86, 0.32, 29.77], [2.6, 1.62, 28.85], [0.86, 16.05, 28.08], [2.6, 14.74, 26.96], [0.86, 0.85, 26.88], [2.6, 16.93, 26.3], [0.86, 2.68, 25.2], [0.86, 0.12, 24.53], [2.6, 15.95, 24.16], [0.86, 1.89, 22.95], [2.6, 0.38, 22.67], [2.59, 7.35, 34.22], [0.86, 4.54, 33.27], [2.6, 3.22, 32.54], [0.86, 6.76, 32.61], [2.6, 5.47, 31.53], [0.86, 8.34, 30.73], [2.6, 3.84, 29.75], [0.86, 6.13, 29.77], [2.6, 7.43, 28.85], [0.86, 4.44, 28.08], [2.6, 3.11, 26.94], [0.86, 6.65, 26.96], [2.6, 5.32, 26.33], [0.86, 8.5, 25.37], [0.86, 5.96, 24.62], [2.6, 4.35, 24.17], [0.86, 7.95, 23.12], [2.6, 6.29, 22.81], [2.59, 13.16, 34.22], [0.86, 10.35, 33.27], [2.6, 9.03, 32.54], [0.86, 12.57, 32.61], [2.6, 11.28, 31.53], [0.86, 14.15, 30.73], [2.6, 9.65, 29.75], [0.86, 11.94, 29.77], [2.6, 13.24, 28.85], [0.86, 10.25, 28.08], [2.6, 8.95, 26.98], [0.86, 12.47, 26.96], [2.6, 11.16, 26.33], [0.86, 14.26, 25.29], [0.86, 11.72, 24.57], [2.6, 10.08, 24.21], [0.87, 13.51, 23.05], [2.6, 11.99, 22.53]], "largest_force_eV_per_A": 0.06}, "notes_on_the_results": {"warnings": ["The joined cell has rearranged, moving an atom of Nb in Nb₃Se₄ by 1.9 Å, and another search could end elsewhere.", "The crystals have begun to react or mix, and the values include that. These atoms have lost at least half of their shortest bonds to their own crystal, and are bonded to the other: 1 Nb of Nb₃Se₄ (from Se to Si)."]}, "run_times": ["structure search with the learned potential PET-MAD and D3 (96 atoms): 168 s on 16 vCPUs (Intel Xeon).", "r²SCAN+rVV10 relaxation of a slab in our DFT code, 7 runs (42 to 96 atoms): 68 to 581 s each on 16 vCPUs (AMD EPYC).", "r²SCAN+rVV10 single point of a slab in our DFT code, 7 runs (42 to 96 atoms): 26 to 150 s each on 16 vCPUs (AMD EPYC)."]}